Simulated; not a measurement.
{"material": "amorphous SiO₂/largely crystalline HfO₂ with an oxide layer of 75% In and 25% Lu", "family": "dipole layers between amorphous silica and largely crystalline hafnia", "design": {"dopant": "In", "codopant": "Lu", "share": 25}, "added_cations_1e14_per_cm2": {"In": 5.44, "Lu": 1.81}, "method": "Learned potentials made this structure. NEP89 quenched the two films, and PET-MAD relaxed them, and then, with every mass set to 25 u, melted the middle of the stack at 5000 K, held it at 3200 K for 4.5 ps, cooled it to 1400 K in 9 ps and then to 100 K, and relaxed it. r²SCAN at 500 eV (PAW, Γ point, dipole correction) then relaxed it for up to 12 steps, towards 0.12 eV/Å. Atoms tagged 0 stayed where the potentials put them, and those tagged 2 moved as one body. The undoped stacks' and crystalline oxides' values were calculated beforehand in the DFT code, with the same PAW files. A threshold shift is the vacuum step of a blank, which is the same stack with a layer of HfO₂, less this stack's.", "check_against_measurements": "This method missed its check: for six elements, differences between mean shifts were 0.32 V off, where 0.25 was allowed and predicting no change gives 0.44. That supports a large change's direction, and not its size. The other quantities are unchecked. No measured shift was compared for In. No measured shift was compared for Lu.", "limits": "There is no silicon channel, gate metal or fixed charge, and the layer was put at the interface by hand. The potentials have no explicit long-range electrostatics. PET-MAD's energies favour large dipoles more than r²SCAN's do, so it probably exaggerates differences between layers. The slab's free faces can set its gap. The melt's height is fixed by an assumed volume for each oxide, which the added thickness mostly repeats.", "note": "This is one small glass. Its step scatters from glass to glass by 0.6 to 1.2 V, depending on the layer, so only the mean of many is a prediction. A state's shares are as the DFT code divides it among the atoms, and another division would give other shares.", "zero_of_the_shifts": "The blank only adds HfO₂ to HfO₂, which should shift nothing, yet its vacuum step lies 0.26 ± 0.05 V from that of the stack with no layer, for an unknown cause. So the zero of these shifts is unsure by about that much, and those from the blank were mostly more negative than the measured ones. This layer's mean shift is negative from the blank and positive from the stack with no layer, so the calculation doesn't show which way it moves a threshold.", "threshold_shift_of_all_cells_V": {"mean": -0.205, "standard_error": 0.072, "cells": 127, "mean_from_the_stack_with_no_layer": 0.057}, "r2SCAN": {"vacuum_step_hafnia_less_silica_eV": -0.354, "slab_gap_eV": 3.237, "highest_filled_state_shares": {"O": 0.95, "Si": 0.0, "Hf": 0.04, "In": 0.01, "Lu": 0.0}, "lowest_empty_state_shares": {"O": 0.59, "Si": 0.04, "Hf": 0.03, "In": 0.32, "Lu": 0.02}, "threshold_shift_V": -1.235, "largest_force_left_eV_per_angstrom": 0.061, "dopants": {"In": {"effective_coordination_number": 4.52, "oxygen_bond_angstrom": 2.1, "share_of_its_oxygens_on_Si": 0.33, "share_of_its_oxygens_on_Hf": 0.67}, "Lu": {"effective_coordination_number": 4.46, "oxygen_bond_angstrom": 2.163, "share_of_its_oxygens_on_Si": 0.91, "share_of_its_oxygens_on_Hf": 0.09}}, "Si_O_Si_bridges": 43, "oxygens_on_one_Si": 10, "O_O_bonds": 0}, "structure_from_the_learned_potentials": {"cell_angstrom": [10.5, 10.5, 29.0], "elements": "O Si O O Si O O O O O O O Si Si O O Si Si O O Si O O O O O O Si Si O Si Si O Si Si Si O Si O O O Si Si O O O O O Si Si O O Si Si O O O O O O Si O O O O Si O O O O Si O O O O Hf O O Hf O O O O O O O Hf O O O O O O Hf O O O O Hf O O O Hf Hf O O Hf Hf O O O O O O O O Hf O Hf O Hf Hf O Hf O Hf O Hf O Hf Hf O Hf O O Hf O Hf Hf O O Hf O Hf In Lu O O O In O O In In O O O In Lu O O In O O", "tags": "11101010001001110000010010011111101100010101111100010010000101001011001012222211221111222121212211221211112221111112122212222121211121212221121111111111111111111111", "positions_angstrom": [[1.705, 6.504, 12.775], [3.623, 0.988, 14.122], [10.018, 1.894, 11.182], [10.174, 3.996, 5.234], [5.825, 2.064, 11.74], [6.128, 1.006, 5.712], [5.609, 1.561, 10.222], [4.032, 7.667, 8.335], [0.287, 7.834, 7.55], [8.171, 8.088, 7.899], [4.85, 1.331, 12.9], [9.475, 1.37, 5.625], [5.433, 10.312, 6.606], [2.916, 4.107, 9.472], [9.855, 8.586, 9.932], [8.857, 10.077, 11.731], [9.619, 8.668, 8.3], [2.504, 10.096, 6.868], [2.319, 4.42, 5.612], [2.261, 8.677, 6.066], [0.765, 8.012, 6.005], [6.835, 7.153, 9.886], [1.303, 0.606, 6.495], [10.314, 9.224, 5.395], [0.53, 9.102, 12.627], [5.412, 8.695, 6.289], [7.575, 3.194, 5.536], [2.007, 5.173, 11.983], [6.087, 8.212, 13.649], [2.239, 5.342, 10.325], [5.696, 7.657, 10.886], [8.625, 1.042, 11.148], [10.056, 4.127, 9.847], [4.936, 7.294, 7.031], [4.71, 4.682, 11.592], [0.471, 3.15, 10.734], [6.409, 2.52, 7.838], [6.594, 1.3, 8.899], [6.242, 6.45, 7.478], [1.835, 2.878, 9.81], [8.523, 5.543, 8.458], [9.765, 8.703, 11.592], [10.264, 0.127, 6.279], [8.036, 1.138, 9.63], [0.898, 3.955, 12.086], [4.658, 0.454, 15.293], [4.452, 8.277, 13.802], [6.737, 6.764, 13.991], [9.132, 2.937, 5.942], [0.816, 5.0, 5.866], [6.099, 10.469, 8.089], [2.128, 8.208, 10.412], [6.217, 2.586, 6.213], [9.75, 4.507, 8.332], [8.145, 1.903, 15.117], [9.269, 3.171, 7.546], [0.504, 5.069, 7.464], [4.152, 6.164, 6.155], [0.719, 6.55, 5.302], [4.545, 8.761, 10.453], [3.755, 4.588, 6.385], [3.426, 4.56, 12.556], [2.544, 9.824, 8.46], [3.454, 4.271, 7.949], [4.281, 5.921, 18.249], [7.463, 6.754, 8.471], [4.355, 3.94, 10.197], [7.352, 1.537, 12.17], [3.888, 0.28, 6.465], [4.923, 3.544, 5.887], [3.235, 8.63, 9.378], [9.679, 10.195, 7.742], [1.394, 2.47, 17.926], [2.9, 2.422, 21.746], [0.174, 2.414, 21.941], [4.304, 7.664, 22.236], [2.932, 0.665, 23.697], [8.183, 0.666, 23.697], [0.179, 4.259, 18.336], [2.813, 2.312, 14.498], [0.168, 5.911, 21.945], [8.178, 4.165, 23.712], [9.982, 7.791, 15.52], [4.028, 4.096, 20.091], [9.789, 9.313, 18.095], [8.299, 5.096, 15.254], [9.55, 4.161, 22.236], [2.928, 4.163, 23.707], [0.493, 0.659, 23.756], [0.393, 0.6, 16.098], [2.891, 5.908, 21.749], [6.921, 6.331, 17.933], [8.141, 5.908, 21.751], [8.085, 6.01, 19.591], [8.15, 2.424, 21.751], [0.174, 9.409, 21.937], [4.163, 2.268, 18.143], [4.042, 7.691, 20.099], [1.641, 2.413, 23.329], [8.18, 7.662, 23.702], [9.315, 7.667, 20.138], [5.739, 7.668, 23.766], [5.479, 7.7, 18.474], [10.498, 0.728, 18.2], [1.592, 4.18, 19.788], [9.388, 4.192, 20.043], [4.304, 4.165, 22.236], [6.892, 2.417, 23.333], [5.42, 9.413, 21.944], [9.126, 7.369, 12.212], [9.336, 0.678, 19.966], [1.858, 8.517, 16.247], [6.83, 7.686, 20.005], [6.692, 9.468, 18.167], [2.616, 10.241, 13.814], [0.489, 7.662, 23.761], [8.205, 3.339, 16.32], [5.744, 0.665, 23.759], [9.556, 7.66, 22.233], [5.736, 4.165, 23.765], [8.133, 9.317, 19.637], [4.309, 0.667, 22.232], [2.928, 7.662, 23.704], [6.888, 5.914, 23.336], [5.425, 2.418, 21.943], [7.93, 2.415, 19.642], [5.417, 5.916, 21.95], [2.812, 9.383, 19.659], [2.898, 9.412, 21.748], [2.754, 5.911, 19.505], [0.36, 7.505, 17.505], [5.278, 7.651, 16.403], [1.64, 9.409, 23.328], [1.516, 5.766, 17.786], [8.15, 9.412, 21.749], [2.761, 2.426, 19.572], [0.486, 4.16, 23.762], [9.56, 0.661, 22.231], [6.89, 9.414, 23.33], [4.052, 0.653, 20.122], [6.19, 4.031, 16.391], [1.636, 5.909, 23.333], [1.618, 7.857, 19.155], [5.509, 0.644, 18.558], [8.933, 6.676, 14.11], [2.604, 8.361, 12.417], [9.525, 5.989, 18.061], [5.019, 6.264, 11.432], [6.843, 2.042, 17.878], [6.433, 5.999, 15.898], [6.925, 4.19, 19.604], [4.099, 9.49, 18.063], [5.318, 4.051, 18.292], [3.834, 8.945, 15.827], [9.292, 2.504, 18.054], [6.401, 8.46, 12.071], [1.568, 0.466, 19.406], [0.605, 9.46, 14.804], [6.656, 0.776, 14.348], [5.88, 3.653, 12.096], [6.788, 0.709, 20.071], [1.266, 2.493, 15.763], [6.961, 9.312, 14.431], [10.342, 3.85, 16.215]]}, "structure_after_r2SCAN": {"cell_angstrom": [10.5, 10.5, 29.0], "elements": "O Si O O Si O O O O O O O Si Si O O Si Si O O Si O O O O O O Si Si O Si Si O Si Si Si O Si O O O Si Si O O O O O Si Si O O Si Si O O O O O O Si O O O O Si O O O O Si O O O O Hf O O Hf O O O O O O O Hf O O O O O O Hf O O O O Hf O O O Hf Hf O O Hf Hf O O O O O O O O Hf O Hf O Hf Hf O Hf O Hf O Hf O Hf Hf O Hf O O Hf O Hf Hf O O Hf O Hf In Lu O O O In O O In In O O O In Lu O O In O O", "tags": "11101010001001110000010010011111101100010101111100010010000101001011001012222211221111222121212211221211112221111112122212222121211121212221121111111111111111111111", "positions_angstrom": [[1.723, 6.519, 12.781], [3.907, 0.948, 13.972], [10.134, 1.888, 11.072], [10.174, 3.996, 5.234], [5.98, 2.144, 11.693], [6.128, 1.006, 5.712], [5.651, 1.631, 10.202], [4.032, 7.667, 8.335], [0.287, 7.834, 7.55], [8.171, 8.088, 7.899], [5.112, 1.303, 12.807], [9.475, 1.37, 5.625], [5.433, 10.312, 6.606], [2.976, 4.149, 9.482], [9.939, 8.661, 9.882], [8.981, 10.13, 11.694], [9.619, 8.668, 8.3], [2.504, 10.096, 6.868], [2.319, 4.42, 5.612], [2.261, 8.677, 6.066], [0.765, 8.012, 6.005], [6.814, 7.114, 9.871], [1.303, 0.606, 6.495], [10.314, 9.224, 5.395], [0.713, 9.178, 12.512], [5.412, 8.695, 6.289], [7.575, 3.194, 5.536], [2.05, 5.194, 11.981], [6.371, 8.264, 13.507], [2.274, 5.369, 10.329], [5.733, 7.722, 10.872], [8.731, 1.068, 11.064], [10.119, 4.154, 9.837], [4.936, 7.294, 7.031], [4.777, 4.756, 11.593], [0.554, 3.174, 10.705], [6.409, 2.52, 7.838], [6.594, 1.3, 8.899], [6.242, 6.45, 7.478], [1.929, 2.902, 9.814], [8.523, 5.543, 8.458], [9.922, 8.78, 11.527], [10.264, 0.127, 6.279], [8.064, 1.122, 9.573], [0.955, 3.962, 12.079], [4.911, 0.432, 15.168], [4.718, 8.264, 13.642], [7.085, 6.824, 13.727], [9.132, 2.937, 5.942], [0.816, 5.0, 5.866], [6.099, 10.469, 8.089], [2.146, 8.142, 10.382], [6.217, 2.586, 6.213], [9.75, 4.507, 8.332], [8.64, 1.884, 14.78], [9.269, 3.171, 7.546], [0.504, 5.069, 7.464], [4.152, 6.164, 6.155], [0.719, 6.55, 5.302], [4.536, 8.788, 10.446], [3.755, 4.588, 6.385], [3.484, 4.609, 12.54], [2.544, 9.824, 8.46], [3.454, 4.271, 7.949], [4.718, 5.889, 17.856], [7.463, 6.754, 8.471], [4.438, 4.06, 10.171], [7.523, 1.67, 12.067], [3.888, 0.28, 6.465], [4.923, 3.544, 5.887], [3.234, 8.626, 9.363], [9.679, 10.195, 7.742], [1.884, 2.476, 17.565], [3.47, 2.392, 21.368], [0.745, 2.384, 21.563], [4.875, 7.633, 21.858], [3.503, 0.635, 23.319], [8.754, 0.635, 23.32], [0.675, 4.242, 18.01], [3.168, 2.331, 14.237], [0.738, 5.88, 21.567], [8.748, 4.134, 23.334], [10.302, 7.766, 15.359], [4.573, 4.073, 19.724], [10.239, 9.362, 17.769], [8.619, 5.018, 14.895], [10.121, 4.13, 21.858], [3.498, 4.132, 23.329], [1.064, 0.629, 23.378], [0.752, 0.661, 15.807], [3.462, 5.878, 21.371], [7.328, 6.191, 17.571], [8.712, 5.878, 21.373], [8.567, 5.949, 19.222], [8.721, 2.394, 21.373], [0.745, 9.378, 21.559], [4.676, 2.225, 17.79], [4.592, 7.668, 19.725], [2.212, 2.383, 22.951], [8.751, 7.631, 23.324], [9.881, 7.623, 19.695], [6.31, 7.638, 23.388], [5.988, 7.657, 18.11], [11.01, 0.75, 17.891], [2.131, 4.144, 19.439], [9.915, 4.157, 19.693], [4.874, 4.134, 21.858], [7.463, 2.386, 22.955], [5.991, 9.383, 21.566], [9.333, 7.406, 12.074], [9.874, 0.674, 19.637], [2.173, 8.536, 16.055], [7.382, 7.645, 19.609], [7.191, 9.422, 17.79], [2.886, 10.234, 13.629], [1.06, 7.632, 23.383], [8.635, 3.296, 16.01], [6.314, 0.634, 23.381], [10.126, 7.629, 21.855], [6.307, 4.134, 23.387], [8.649, 9.297, 19.258], [4.88, 0.636, 21.854], [3.499, 7.631, 23.326], [7.458, 5.883, 22.958], [5.996, 2.387, 21.565], [8.443, 2.364, 19.293], [5.988, 5.886, 21.572], [3.324, 9.36, 19.322], [3.469, 9.382, 21.37], [3.25, 5.897, 19.163], [0.738, 7.495, 17.331], [5.699, 7.616, 16.066], [2.211, 9.379, 22.95], [1.947, 5.787, 17.505], [8.721, 9.382, 21.371], [3.285, 2.399, 19.208], [1.057, 4.13, 23.384], [10.131, 0.63, 21.853], [7.461, 9.383, 22.952], [4.607, 0.612, 19.756], [6.558, 3.899, 15.979], [2.207, 5.878, 22.955], [2.12, 7.839, 18.891], [6.012, 0.602, 18.183], [9.343, 6.626, 13.92], [2.776, 8.333, 12.351], [9.937, 5.907, 17.691], [5.034, 6.36, 11.483], [7.355, 1.983, 17.476], [6.73, 5.886, 15.531], [7.444, 4.12, 19.224], [4.585, 9.456, 17.72], [5.801, 4.037, 17.932], [4.159, 8.893, 15.634], [9.787, 2.474, 17.716], [6.554, 8.596, 11.916], [2.116, 0.465, 19.049], [0.832, 9.464, 14.667], [6.936, 0.869, 14.277], [5.957, 3.728, 12.073], [7.321, 0.659, 19.681], [1.592, 2.542, 15.413], [7.211, 9.397, 14.274], [10.728, 3.913, 15.9]]}, "run_times": ["melt and quench of 2 cells with the learned potential PET-MAD, 64 runs (164 atoms): 2,206 to 5,253 s each on 4 vCPUs (AMD EPYC, Intel Xeon).", "r²SCAN relaxation, 128 runs (164 atoms): 121 to 874 s each on 16 vCPUs (AMD EPYC, Intel Xeon).", "HSE06 single point, 4 runs (164 atoms): 380 to 559 s each on 16 vCPUs (AMD EPYC)."]}